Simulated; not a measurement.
{"formula": "BaVOF4", "space_group": "Fdd2", "property": "surface energy and band edges", "of": {"face": "(1 1 0)", "termination": "OF, with F at 0.11 Å beneath it as cut"}, "method": {"name": "r²SCAN+U (U = 1 eV on V) on a slab, with HSE06 for the band edges that are marked so", "program": "dft", "known_error": "Magnets with a gap are untested, and on ten faces of other crystals ionisation energies were on average 0.8 eV too low in r²SCAN and 0.4 eV off in HSE06, and up to 1.7 and 1.1 too low. No slab in those tests had a U."}, "notes": ["The slab was started in the crystal's magnetic order, and no other was tried at the face.", "The band edges are the crystal's own, and leave out the face's states in the gap.", "The moments are sizes, for each element's outermost atoms, however deep those lie. Each is within a sphere whose radius is about 0.4 of its atom's shortest bond, so a change in that bond at the face changes the value by that alone.", "The cut breaks 7.6 Ba–F (2.71 to 2.87 Å), 3.8 Ba–O (2.80 Å) and 1.9 V–F (2.22 Å) bonds per nm², for the two new faces together.", "In the slab's middle, the orbitals that have a U started from the crystal's own filling. Near its faces they went on from a thinner slab's, which had started from that too. The free atoms were slightly shaken. The outer ions' other fillings weren't searched, and one may lie lower.", "The slab is bare and stoichiometric. A learned potential (PET-OMat) chose its cut and starting positions, from which r²SCAN+U relaxed it, with its middle held. A reconstruction may have been missed.", "The remaining notes are on the crystal's structure and ground state.", "A real form can lie above another if it is made at high pressure or temperature. DFT can also misrank two forms, as r²SCAN puts rutile above anatase, and hcp Co above bcc.", "In our tests on five chlorides and bromides, the gap in r²SCAN with a U was up to 1.5 eV too narrow. We have tested no fluoride, whose gap may be several eV too narrow.", "r²SCAN+U can choose the wrong magnetic order, or give one to a crystal that really has none.", "A U can give moments to a compound with one d electron that really has none, as it does the metal SrVO₃, and VO₂, whose ions really pair."], "caution": "Some of these results are doubtful; see the notes after them.", "values": {"surface_energy_J_per_m2": 0.32, "ionisation_energy_eV": 6.27, "electron_affinity_eV": 3.93, "ionisation_energy_hse06_eV": 7.47, "electron_affinity_hse06_eV": 3.31, "gap_at_face_eV": 1.68, "filled_surface_states_above_valence_top_eV": 0.66, "tensile_surface_stress_averaged_over_directions_N_per_m": 0.7, "outer_atoms_move_out_from_slab_middle_A": {"O": -0.1, "F": -0.19}, "moment_within_spheres_of_topmost_atoms_μB": {"V": 0.72}, "their_moment_within_spheres_in_the_crystal_μB": {"V": 0.73}}, "structure": {"cell": {"a": 7.869, "b": 27.661, "c": 7.36}, "sites": [["Ba", "16b", 0.0088, 0.1955, 0], ["V", "16b", -0.002, 0.1729, 0.5045], ["O", "16b", 0.0897, 0.4536, 0.8195], ["F", "16b", 0.0172, 0.1186, 0.6775], ["F", "16b", 0.0888, 0.2811, 0.8347], ["F", "16b", 0.083, 0.1376, 0.3018], ["F", "16b", 0.0861, 0.0493, 0.9205]], "relaxed_in": "r²SCAN+U (U = 1 eV on V)", "starting_structure": "a measured one from the Crystallography Open Database", "slab": {"atoms": 140, "thickness_A": 18.9, "surface_cell": {"a": 7.36, "b": 14.38, "gamma": 90.0}}}, "ground_state": {"method": "r²SCAN+U", "program": "dft", "energy_above_hull_meV_per_atom": 15, "magnetic_order": "ferromagnetic", "kind_of_order_is_decided_in_this_method": false}, "notes_on_the_results": {"notes": ["In HSE06 the crystal and the slab may have their open shells in different states, so its band edges are less sure.", "The remaining notes are on the crystal's structure and ground state.", "The crystal lies 15 meV per atom above another structure of this formula, one built by analogy with a form of BaTiOF₄, in space group Pca2_1.", "The magnetic order is undecided, since the lowest states are too close to rank with confidence."]}, "run_times": {"this_property": ["The learned potential PET-OMat, first guess at the structure, which DFT may not use (28 atoms): 16 s on 4 vCPUs (AMD EPYC).", "The learned potential PET-OMat, screening and relaxations of candidate slabs, 4 runs: from 4.6 min (at most 96 atoms, 1 face) to 6.2 min (at most 200 atoms, 4 faces) on 16 vCPUs, summing to 22 min.", "r²SCAN+U relaxation in a fixed cell, 9 runs (spin-polarised): from 41 s (28 atoms, 9 k-points, cell with vacuum, 9 steps) to 9.7 min (140 atoms, 6 k-points, cell with vacuum, 8 steps) on 16 vCPUs (AMD EPYC), summing to 31 min.", "r²SCAN+U single point (28 atoms, 32 k-points, spin-polarised): 66 s on 4 vCPUs (AMD EPYC).", "r²SCAN+U single point, 11 runs (spin-polarised): from 18 s (28 atoms, 9 k-points, cell with vacuum) to 3.4 min (140 atoms, 6 k-points, cell with vacuum) on 16 vCPUs (AMD EPYC), summing to 14 min.", "r²SCAN+U single point with band energies, 3 runs (spin-polarised, cell with vacuum): from 2.7 min (56 atoms, 16 k-points, bands at 38 k-points) to 12 min (140 atoms, 6 k-points, bands at 17 k-points) on 16 vCPUs (AMD EPYC), summing to 26 min.", "r²SCAN+U single point with band energies (28 atoms, 25 k-points, bands at 1 k-point, spin-polarised): 50 s on 4 vCPUs (AMD EPYC).", "HSE06 single point with band energies (28 atoms, 25 k-points, bands at 1 k-point, spin-polarised): 67 s on 16 vCPUs (AMD EPYC).", "HSE06 single point (28 atoms, 9 k-points, spin-polarised, cell with vacuum): 15 min on 16 vCPUs (AMD EPYC).", "HSE06 single point, 2 runs (84 atoms, 2 k-points, spin-polarised, cell with vacuum): 28 to 29 min each on 32 vCPUs (AMD EPYC).", "Together these used 59 vCPU-hours.", "These runs were for 3 cuts of its faces together."]}}